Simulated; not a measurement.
{"formula": "CaNiP2O7", "space_group": "P-1", "property": "relaxed structure and formation energy", "method": {"name": "r²SCAN+U (U = 2.4 eV on Ni)", "program": "dft", "known_error": "On oxides and halides with a U in our tests, it missed measured formation enthalpies by 0.03 eV per atom and volumes by 1% on average. Its competing phases and elements may have used any of our builds. Put on one zero, their energies agreed within 0.13 meV per atom in nine of ten, but about one magnetic run in fifty ended in another state."}, "notes": ["The hull is built from a list of measured and predicted phases of these elements, in the same method. Most of those were relaxed by a learned potential and then loosely by DFT, which in a few left the potential's cell as it was.", "The energies of the metals with a U, and of O₂, F₂ and Cl₂, each have a shift that is fitted to measured formation enthalpies.", "A label such as P1 counts that element's sites, in the structure's order.", "The formation energy is relative to fcc Ca, Ni's fitted energy, black P (measured enthalpies usually start from red P or else from white P, which lies higher) and O₂'s fitted energy.", "Its gap is called direct or indirect in the zone of the magnetic cell, which is twice as large as the crystal's primitive cell and folds its bands.", "In our tests on oxides of divalent Mn or Ni, the gap in r²SCAN with a U was mostly too narrow, by up to 1.8 eV.", "r²SCAN+U can choose the wrong magnetic order, or give one to a crystal that really has none."], "values": {"formation_energy_eV_per_atom": -2.602, "energy_above_hull_meV_per_atom": 5, "band_gap_eV": 4.37, "gap_is_direct": true, "least_direct_gap_eV": 4.37, "density_g_per_cm3": 3.64, "volume_Å3_per_atom": 11.31, "magnetic_order": "antiferromagnetic", "kind_of_order_is_decided_in_this_method": true, "net_moment_μB_per_formula_unit": 0.0, "dimensions_of_bonding": 3, "is_polar": false, "nearest_neighbours_Å": {"P–O": 1.5, "Ni–O": 2.07, "Ca–O": 2.28}, "neighbours": {"Ca": "8 O (7 at 2.28 to 2.67 and 1 at 3.25 Å) [3 more O at 3.47 to 3.53 Å]", "Ni": "6 O at 2.07 to 2.15 Å [NiO₆ octahedron, angles 78 to 98°]", "P1 and P2": "4 O at 1.50 to 1.61 Å", "O1": "1 P at 1.53 Å, 1 Ni at 2.10 Å (P–O–Ni 135°) and 2 Ca at 2.36 and 3.25 Å", "O2": "1 P at 1.50 Å and 2 Ca at 2.28 and 2.33 Å", "O3": "2 P at 1.58 and 1.61 Å (135° apart)", "O4, O6 and O7": "1 P at 1.51 to 1.53 Å, 1 Ni at 2.07 to 2.14 Å (P–O–Ni 126 to 138°) and 1 Ca at 2.36 to 2.62 Å", "O5": "1 P at 1.55 Å, 2 Ni at 2.13 and 2.15 Å and 1 Ca at 2.67 Å"}, "shortest_distances_of_other_pairs_Å": {"Ca–P": 3.09, "Ni–Ni": 3.29, "Ca–Ni": 3.64, "Ca–Ca": 3.64}, "lowest_mixture_of_other_formulas": [{"formula": "CaNi3(P2O7)2", "space_group": "P2_1/c", "share_of_atoms": 0.667, "formation_energy_eV_per_atom": -2.362, "structure_is_from": "the Materials Project"}, {"formula": "Ca2P2O7", "space_group": "P4_1", "share_of_atoms": 0.333, "formation_energy_eV_per_atom": -3.098}], "energy_above_that_mixture_meV_per_atom": 5}, "measured": ["Measured at an unlisted temperature: a = 6.433 Å, b = 6.515 Å, c = 6.536 Å, α = 66.40°, β = 87.50° and γ = 82.70° (Funke et al., Zeitschrift für anorganische und allgemeine Chemie 630, 1040, 2004; COD 1537178). The relaxed volume is 0.1% smaller. In the measured cell, the relaxed fractional coordinates put every atom within 0.10 Å of its measured place.", "Measured: volume 11.32 Å³/atom (diffraction)."], "structure": {"cell": {"a": 6.4, "b": 6.512, "c": 6.576, "alpha": 66.28, "beta": 87.6, "gamma": 82.68}, "sites": [["Ca", "2i", 0.1358, 0.2341, 0.3149], ["Ni", "2i", 0.3532, 0.4003, 0.7215], ["P", "2i", 0.1412, 0.7316, 0.2483], ["P", "2i", 0.3738, 0.8605, 0.8286], ["O", "2i", 0.0303, 0.3923, 0.7901], ["O", "2i", 0.0644, 0.8833, 0.3636], ["O", "2i", 0.2228, 0.8953, 0.0176], ["O", "2i", 0.2715, 0.7056, 0.7535], ["O", "2i", 0.3277, 0.5511, 0.3658], ["O", "2i", 0.3776, 0.1012, 0.656], ["O", "2i", 0.4113, 0.246, 0.0609]], "relaxed_in": "r²SCAN+U (U = 2.4 eV on Ni)", "before_relaxation": {"source": "a measured one from the Crystallography Open Database", "space_group": "P-1", "cell": {"a": 6.433, "b": 6.515, "c": 6.536, "alpha": 66.4, "beta": 87.5, "gamma": 82.7}, "sites": [["Ca", "2i", 0.1289, 0.2325, 0.3028], ["Ni", "2i", 0.3534, 0.4001, 0.7224], ["P", "2i", 0.1402, 0.7291, 0.2467], ["P", "2i", 0.3747, 0.8616, 0.8281], ["O", "2i", 0.0285, 0.3895, 0.8025], ["O", "2i", 0.06, 0.8767, 0.3653], ["O", "2i", 0.2262, 0.8956, 0.02], ["O", "2i", 0.271, 0.708, 0.7535], ["O", "2i", 0.3231, 0.5482, 0.3665], ["O", "2i", 0.3803, 0.1008, 0.6568], ["O", "2i", 0.4124, 0.2476, 0.0616]]}}, "notes_on_the_results": {"notes": ["DFT reaches this structure both by itself and after a learned potential has taken the relaxation's first steps. No distortion of lower symmetry was looked for, except any that an order of spins or orbitals brings, so the crystal may be unstable against one.", "Through its 8 O, Ca shares edges with 2 Ca, 3 Ni and 1 P, and corners with 1 Ni and 6 P. Through its 6 O, Ni shares edges with 3 Ca and 1 Ni, and corners with 1 Ca and 6 P. Through its 4 O, P1 shares an edge with 1 Ca, and corners with 3 Ca, 3 Ni and 1 P (P–O–P 135°). Through its 4 O, P2 shares corners with 3 Ca, 3 Ni and 1 P (P–O–P 135°).", "Occupations of the d shells' natural orbitals, out of 1 for each spin, with U = 2.4 eV on Ni: Ni, majority 1.00 × 5 and minority 1.00 × 3, 0.11 × 2."]}, "run_times": {"relaxation_and_ground_state": ["The learned potential PET-OMat, first guess at the structure, which DFT may not use (22 atoms): 11 s on 4 vCPUs (AMD EPYC).", "r²SCAN+U single point, 5 runs (22 atoms): from 16 s (48 k-points, spin-polarised) to 2.0 min (180 k-points, spin-polarised) on 4 vCPUs, summing to 4.2 min.", "r²SCAN+U single point, 21 runs (spin-polarised, light settings): from 8 s (22 atoms, 48 k-points) to 17 s (44 atoms, 24 k-points) on 16 vCPUs (AMD EPYC), summing to 4.4 min.", "r²SCAN+U single point (44 atoms, 90 k-points, spin-polarised): 4 s on one H100 GPU.", "r²SCAN+U relaxation (22 atoms, 48 k-points, spin-polarised, 7 steps): 60 s on 4 vCPUs (Intel Xeon 6975P-C).", "r²SCAN+U relaxation (22 atoms, 3×3×3 k-mesh, spin-polarised, 6 steps): 5 s on one H100 GPU.", "r²SCAN+U single point with band energies, 2 runs (44 atoms, 90 k-points, spin-polarised): 78 s (bands at 92 k-points) and 3.8 min (bands at 37 k-points) on 16 vCPUs.", "Together these used 2.9 vCPU-hours and 9 s of an H100."]}}